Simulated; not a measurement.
{"formula": "TmPO4", "space_group": "I4_1/amd", "property": "relaxed structure and ground state", "method": {"name": "r²SCAN", "program": "our DFT code", "in_general": "The crystal is relaxed with density functional theory in our DFT code, a plane-wave PAW code, using r²SCAN, a meta-GGA functional, with spin. DFT starts from a learned potential's guess (PET-MAD or PET-OMat) where that lies near the starting structure, and from the starting structure too where the guess goes far. A few collinear magnetic orders are tried wherever a moment survives, and the relaxation keeps the starting symmetry unless such an order lowers it. All this is at 0 K, for perfectly ordered crystals, without zero-point energy, spin–orbit coupling, a Hubbard U or long-range dispersion forces.", "caveats": ["Holding 4f in the core leaves false steps in formation energy. Beyond La's own error against measurement, our sesquioxides in plain r²SCAN are bound too weakly by 0.4 eV for each Pr, 0.25 for Nd and 0.1 for Sm, and too strongly by up to 0.1 for Tb to Er and 0.2 for Tm.", "The steps are smaller in alloys. The energy above competing phases mostly cancels these steps. A frozen 4f shell overstates the lanthanides' contraction. In our r²SCAN tests against measured cells, insulators' volumes were typically 2% too large with Pr or Nd and 1 to 2% too small with Dy to Tm, against 0.5% too large with Y, La or Lu.", "Our PAW files hold the 4f electrons of Tm in the core, as those of a trivalent ion, so its 4f moments and levels are left out unless a method treats that shell by name."]}, "notes": ["Tm is calculated as trivalent, with its 4f electrons held in the core, so their moment and levels are left out. Its PAW file is pslibrary's, regenerated by Quantum ESPRESSO 7.5's atomic code with an added f projector that was set by agreement with VASP.", "Holding 4f in the core leaves false steps in formation energy. Beyond La's own error against measurement, our sesquioxides in plain r²SCAN are bound too weakly by 0.4 eV for each Pr, 0.25 for Nd and 0.1 for Sm, and too strongly by up to 0.1 for Tb to Er and 0.2 for Tm. Gd's and Lu's, with 4f in the valence, are 0.15 and 0.2 too weak on that scale. The steps are smaller in alloys. The energy above competing phases mostly cancels these steps. A frozen 4f shell overstates the lanthanides' contraction. In our r²SCAN tests against measured cells, insulators' volumes were typically 2% too large with Pr or Nd and 1 to 2% too small with Dy to Tm, against 0.5% too large with Y, La or Lu."], "structure": {"origin_choice": 2, "cell": {"a": 6.803, "c": 5.947}, "sites": [["Tm", "4a", 0, 0.75, 0.125], ["P", "4b", 0, 0.25, 0.375], ["O", "16h", 0, 0.0735, 0.2129]], "relaxed_in": "r²SCAN", "starting_structure": "a measured one from the Crystallography Open Database", "before_relaxation": {"space_group": "I4_1/amd", "origin_choice": 2, "cell": {"a": 6.829, "c": 5.98}, "sites": [["Tm", "4a", 0, 0.75, 0.125], ["P", "4b", 0, 0.25, 0.375], ["O", "16h", 0, 0.072, 0.213]]}}, "values": {"volume_Å3_per_atom": 11.47, "density_g_per_cm3": 6.37, "band_gap_eV": 6.99, "least_direct_gap_eV": 6.99, "magnetic_order_without_4f_moments": "none"}, "measured": ["Measured at an unlisted temperature: a = 6.829 Å and c = 5.980 Å (Ni et al., American Mineralogist 80, 21, 1995; COD 9001659). The relaxed volume is 1.3% smaller. In the measured cell, the relaxed fractional coordinates put every atom within 0.01 Å of its measured place."], "notes_on_the_results": {"notes": ["Relaxed TmPO₄: space group I4_1/amd, 12 atoms in the primitive cell, 11.47 Å³ per atom, 6.37 g/cm³", "Neighbours: Tm has 8 O (4 at 2.26 and 4 at 2.34 Å) [distorted TmO₈ triangular dodecahedron]. P has 4 O at 1.54 Å. O has 1 P at 1.54 Å and 2 Tm at 2.26 and 2.34 Å. The shortest Tm–Tm distance is 3.71 Å.", "Formation energy: −3.347 eV per atom, from hcp Tm (space group P6_3/mmc), black P (space group Cmce; measured enthalpies start from red P or else from white P, which lies higher) and O₂ molecules.", "Magnetism: no moments survive from a start with parallel spins. Tm's 4f moment is left out, since its 4f electrons are held in the core.", "Band gap (r²SCAN): 6.99 eV, direct, at Γ."]}, "run_times": {"this_calculation": ["Our DFT code, r²SCAN single point, 2 runs (12 atoms): 6 s (256 k-points) and 7 s (4×4×4 k-mesh, spin-polarised) on 4 vCPUs (AMD EPYC).", "Our DFT code, r²SCAN relaxation (12 atoms, 4×4×4 k-mesh, 6 steps): 7 s on 4 vCPUs (AMD EPYC).", "Our DFT code, r²SCAN single point with band energies, 2 runs (12 atoms, 4×4×4 k-mesh): 5 s (bands at 3 k-points) and 7 s (bands at 50 k-points) on 4 vCPUs (AMD EPYC).", "Together these used 2.1 vCPU-minutes."]}}